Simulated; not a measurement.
{"material": "amorphous Si₀.₇Al₀.₃O₁.₈₅ on GaN", "family": "amorphous insulators on GaN and silicon carbide", "design": {"channel": "GaN", "host": "Si", "guest": "Al", "share": 0.3, "nitrogen": 0}, "what": "one periodic stack of amorphous Si₀.₇Al₀.₃O₁.₈₅ and GaN(0001), with two interfaces", "formula": "Al12Ga120H18N120O83Si28", "method": "Quenched from the melt with the learned potential PET-MAD, and partly relaxed in r²SCAN with the channel's inner planes held. The barriers use this stack's line-up, HSE06 edges for the channel, and dielectric-dependent PBE0 edges for the vibrating glass. The channel is two mirrored halves, whose backs are capped with hydrogen and face each other across a gap.", "check_against_measurements": {"summary": "Barriers for holes were compared with 18 photoemission values from three groups, mostly of simple oxides on GaN. A change of insulator within one group's values was 0.63 eV off, against 1.03 eV for predicting no change, but among the metal oxides alone it was hardly better than predicting no change. Barriers for electrons failed the same check (1.6 eV off, no better than no change), and oxynitrides, the interface's own dipole and the other properties are unchecked.", "properties": {"barrier for holes": {"bar": "missed, with an error in a change of 0.63 eV, where 0.5 was allowed and predicting no change gives 1.03", "least_change_taken_as_resolved": "0.65 eV"}}, "failed": {"barrier for electrons": "an error in a change of 1.63 eV, against a bar of 0.50 and 1.60 for predicting no change"}}, "caveats": ["The hybrid's gaps of these glasses can miss those of real films by about 2 eV either way. Silica's is 9.9 eV against a measured 8.9 (Afanas'ev and Stesmans, 2000), and MgO's barriers on GaN are 2.3 eV for holes and 0.1 for electrons, against a measured 1.2 and 2.8 (Supardan and colleagues, 2019)."], "caution": "Some of these results are doubtful; see the notes after them.", "against_photoemission": "This very pair wasn't compared. In the check's SiO₂ on GaN, the barrier for holes is within 0.1 eV of the median of 2 series of measurements (whose values span 1.2 eV). This design may miss by another amount.", "quench_ps": 13.8, "barriers_ev": {"electrons": 5.044, "holes": 0.739}, "r2scan_gap_at_one_k_point_ev": 0.245, "largest_force_left_ev_angstrom": 0.294, "structure_from_learned_potential": {"lattice_angstrom": [[9.567, 5.524, 0.0], [-9.567, 5.524, 0.0], [0.0, 0.0, 46.104]], "sites_fractional": [["Ga", 0.9946, 0.4967, 0.6076], ["Ga", 0.1646, 0.8294, 0.6072], ["Ga", 0.9968, 0.0003, 0.6078], ["Ga", 0.1607, 0.3273, 0.6013], ["Ga", 0.3249, 0.6635, 0.6075], ["Ga", 0.3324, 0.1642, 0.607], ["Ga", 0.4983, 0.4903, 0.607], ["Ga", 0.6547, 0.8237, 0.6088], ["Ga", 0.5004, 0.9969, 0.609], ["Ga", 0.6697, 0.3318, 0.6136], ["Ga", 0.8315, 0.6665, 0.6071], ["Ga", 0.8266, 0.1589, 0.6105], ["N", 0.1614, 0.6647, 0.5936], ["N", 0.3309, 0.9946, 0.5954], ["N", 0.1662, 0.165, 0.5922], ["N", 0.331, 0.4962, 0.5956], ["N", 0.4931, 0.8258, 0.5939], ["N", 0.5025, 0.3269, 0.5949], ["N", 0.6604, 0.6613, 0.5935], ["N", 0.8244, 0.9901, 0.5954], ["N", 0.6654, 0.1665, 0.5957], ["N", 0.8289, 0.4979, 0.5951], ["N", 0.0018, 0.8341, 0.5952], ["N", 0.9941, 0.3281, 0.5945], ["Ga", 0.166, 0.6666, 0.5515], ["Ga", 0.3337, 0.9991, 0.5522], ["Ga", 0.1669, 0.1654, 0.5505], ["Ga", 0.3349, 0.501, 0.5516], ["Ga", 0.5001, 0.833, 0.552], ["Ga", 0.5019, 0.3324, 0.5525], ["Ga", 0.6661, 0.6669, 0.5518], ["Ga", 0.8315, 0.9987, 0.5528], ["Ga", 0.6667, 0.1677, 0.5533], ["Ga", 0.8312, 0.4987, 0.5527], ["Ga", 0.0003, 0.8334, 0.552], ["Ga", 0.9972, 0.3322, 0.5516], ["N", 0.0, 0.5, 0.5384], ["N", 0.1667, 0.8333, 0.5384], ["N", 0.0, 0.0, 0.5384], ["N", 0.1667, 0.3333, 0.5384], ["N", 0.3333, 0.6667, 0.5384], ["N", 0.3333, 0.1667, 0.5384], ["N", 0.5, 0.5, 0.5384], ["N", 0.6667, 0.8333, 0.5384], ["N", 0.5, 0.0, 0.5384], ["N", 0.6667, 0.3333, 0.5384], ["N", 0.8333, 0.6667, 0.5384], ["N", 0.8333, 0.1667, 0.5384], ["Ga", 0.0, 0.5, 0.4959], ["Ga", 0.1667, 0.8333, 0.4959], ["Ga", 0.0, 0.0, 0.4959], ["Ga", 0.1667, 0.3333, 0.4959], ["Ga", 0.3333, 0.6667, 0.4959], ["Ga", 0.3333, 0.1667, 0.4959], ["Ga", 0.5, 0.5, 0.4959], ["Ga", 0.6667, 0.8333, 0.4959], ["Ga", 0.5, 0.0, 0.4959], ["Ga", 0.6667, 0.3333, 0.4959], ["Ga", 0.8333, 0.6667, 0.4959], ["Ga", 0.8333, 0.1667, 0.4959], ["N", 0.1667, 0.6667, 0.482], ["N", 0.3333, 1.0, 0.482], ["N", 0.1667, 0.1667, 0.482], ["N", 0.3333, 0.5, 0.482], ["N", 0.5, 0.8333, 0.482], ["N", 0.5, 0.3333, 0.482], ["N", 0.6667, 0.6667, 0.482], ["N", 0.8333, 1.0, 0.482], ["N", 0.6667, 0.1667, 0.482], ["N", 0.8333, 0.5, 0.482], ["N", 0.0, 0.8333, 0.482], ["N", 1.0, 0.3333, 0.482], ["Ga", 0.1667, 0.6667, 0.4396], ["Ga", 0.3333, 1.0, 0.4396], ["Ga", 0.1667, 0.1667, 0.4396], ["Ga", 0.3333, 0.5, 0.4396], ["Ga", 0.5, 0.8333, 0.4396], ["Ga", 0.5, 0.3333, 0.4396], ["Ga", 0.6667, 0.6667, 0.4396], ["Ga", 0.8333, 1.0, 0.4396], ["Ga", 0.6667, 0.1667, 0.4396], ["Ga", 0.8333, 0.5, 0.4396], ["Ga", 0.0, 0.8333, 0.4396], ["Ga", 1.0, 0.3333, 0.4396], ["N", 0.0, 0.5, 0.4257], ["N", 0.1667, 0.8333, 0.4257], ["N", 0.0, 0.0, 0.4257], ["N", 0.1667, 0.3333, 0.4257], ["N", 0.3333, 0.6667, 0.4257], ["N", 0.3333, 0.1667, 0.4257], ["N", 0.5, 0.5, 0.4257], ["N", 0.6667, 0.8333, 0.4257], ["N", 0.5, 0.0, 0.4257], ["N", 0.6667, 0.3333, 0.4257], ["N", 0.8333, 0.6667, 0.4257], ["N", 0.8333, 0.1667, 0.4257], ["Ga", 0.0, 0.5, 0.3832], ["Ga", 0.1667, 0.8333, 0.3832], ["Ga", 0.0, 0.0, 0.3832], ["Ga", 0.1667, 0.3333, 0.3832], ["Ga", 0.3333, 0.6667, 0.3832], ["Ga", 0.3333, 0.1667, 0.3832], ["Ga", 0.5, 0.5, 0.3832], ["Ga", 0.6667, 0.8333, 0.3832], ["Ga", 0.5, 0.0, 0.3832], ["Ga", 0.6667, 0.3333, 0.3832], ["Ga", 0.8333, 0.6667, 0.3832], ["Ga", 0.8333, 0.1667, 0.3832], ["N", 0.1667, 0.6667, 0.3694], ["N", 0.3333, 1.0, 0.3694], ["N", 0.1667, 0.1667, 0.3694], ["N", 0.3333, 0.5, 0.3694], ["N", 0.5, 0.8333, 0.3694], ["N", 0.5, 0.3333, 0.3694], ["N", 0.6667, 0.6667, 0.3694], ["N", 0.8333, 1.0, 0.3694], ["N", 0.6667, 0.1667, 0.3694], ["N", 0.8333, 0.5, 0.3694], ["N", 0.0, 0.8333, 0.3694], ["N", 1.0, 0.3333, 0.3694], ["H", 0.3333, 1.0, 0.3472], ["H", 0.1667, 0.1667, 0.3472], ["H", 0.3333, 0.5, 0.3472], ["H", 0.5, 0.8333, 0.3472], ["H", 0.6667, 0.6667, 0.3472], ["H", 0.6667, 0.1667, 0.3472], ["H", 0.8333, 0.5, 0.3472], ["H", 0.0, 0.8333, 0.3472], ["H", 1.0, 0.3333, 0.3472], ["Ga", 0.0109, 0.5038, 0.9961], ["Ga", 0.1698, 0.8356, 0.0076], ["Ga", 0.003, 0.9996, 0.0003], ["Ga", 0.1648, 0.3338, 0.0007], ["Ga", 0.3404, 0.6781, 0.0025], ["Ga", 0.3326, 0.1695, 0.9996], ["Ga", 0.4991, 0.499, 0.9977], ["Ga", 0.6712, 0.841, 0.0012], ["Ga", 0.5114, 0.0099, 0.0046], ["Ga", 0.6697, 0.3421, 0.9981], ["Ga", 0.8367, 0.677, 0.9983], ["Ga", 0.8354, 0.1806, 0.0003], ["N", 0.1718, 0.6708, 0.0155], ["N", 0.3378, 0.0042, 0.014], ["N", 0.1648, 0.1676, 0.0144], ["N", 0.3364, 0.5047, 0.0119], ["N", 0.5072, 0.8376, 0.0167], ["N", 0.4994, 0.3361, 0.0134], ["N", 0.6678, 0.6691, 0.012], ["N", 0.837, 0.0087, 0.0126], ["N", 0.6734, 0.1837, 0.0157], ["N", 0.8429, 0.5106, 0.0101], ["N", 0.0016, 0.8321, 0.016], ["N", 0.008, 0.3437, 0.0155], ["Ga", 0.1662, 0.6648, 0.0575], ["Ga", 0.335, 0.0021, 0.0574], ["Ga", 0.1662, 0.1668, 0.0565], ["Ga", 0.3339, 0.4999, 0.0558], ["Ga", 0.501, 0.8332, 0.0579], ["Ga", 0.5005, 0.3337, 0.0558], ["Ga", 0.6666, 0.6663, 0.0559], ["Ga", 0.834, 0.002, 0.0559], ["Ga", 0.6693, 0.1706, 0.0571], ["Ga", 0.8356, 0.5014, 0.0547], ["Ga", 0.9984, 0.8327, 0.0579], ["Ga", 0.0014, 0.3353, 0.0567], ["N", 0.0, 0.5, 0.0702], ["N", 0.1667, 0.8333, 0.0702], ["N", 0.0, 0.0, 0.0702], ["N", 0.1667, 0.3333, 0.0702], ["N", 0.3333, 0.6667, 0.0702], ["N", 0.3333, 0.1667, 0.0702], ["N", 0.5, 0.5, 0.0702], ["N", 0.6667, 0.8333, 0.0702], ["N", 0.5, 0.0, 0.0702], ["N", 0.6667, 0.3333, 0.0702], ["N", 0.8333, 0.6667, 0.0702], ["N", 0.8333, 0.1667, 0.0702], ["Ga", 0.0, 0.5, 0.1127], ["Ga", 0.1667, 0.8333, 0.1127], ["Ga", 0.0, 0.0, 0.1127], ["Ga", 0.1667, 0.3333, 0.1127], ["Ga", 0.3333, 0.6667, 0.1127], ["Ga", 0.3333, 0.1667, 0.1127], ["Ga", 0.5, 0.5, 0.1127], ["Ga", 0.6667, 0.8333, 0.1127], ["Ga", 0.5, 0.0, 0.1127], ["Ga", 0.6667, 0.3333, 0.1127], ["Ga", 0.8333, 0.6667, 0.1127], ["Ga", 0.8333, 0.1667, 0.1127], ["N", 0.1667, 0.6667, 0.1266], ["N", 0.3333, 1.0, 0.1266], ["N", 0.1667, 0.1667, 0.1266], ["N", 0.3333, 0.5, 0.1266], ["N", 0.5, 0.8333, 0.1266], ["N", 0.5, 0.3333, 0.1266], ["N", 0.6667, 0.6667, 0.1266], ["N", 0.8333, 1.0, 0.1266], ["N", 0.6667, 0.1667, 0.1266], ["N", 0.8333, 0.5, 0.1266], ["N", 0.0, 0.8333, 0.1266], ["N", 1.0, 0.3333, 0.1266], ["Ga", 0.1667, 0.6667, 0.169], ["Ga", 0.3333, 1.0, 0.169], ["Ga", 0.1667, 0.1667, 0.169], ["Ga", 0.3333, 0.5, 0.169], ["Ga", 0.5, 0.8333, 0.169], ["Ga", 0.5, 0.3333, 0.169], ["Ga", 0.6667, 0.6667, 0.169], ["Ga", 0.8333, 1.0, 0.169], ["Ga", 0.6667, 0.1667, 0.169], ["Ga", 0.8333, 0.5, 0.169], ["Ga", 0.0, 0.8333, 0.169], ["Ga", 1.0, 0.3333, 0.169], ["N", 0.0, 0.5, 0.1829], ["N", 0.1667, 0.8333, 0.1829], ["N", 0.0, 0.0, 0.1829], ["N", 0.1667, 0.3333, 0.1829], ["N", 0.3333, 0.6667, 0.1829], ["N", 0.3333, 0.1667, 0.1829], ["N", 0.5, 0.5, 0.1829], ["N", 0.6667, 0.8333, 0.1829], ["N", 0.5, 0.0, 0.1829], ["N", 0.6667, 0.3333, 0.1829], ["N", 0.8333, 0.6667, 0.1829], ["N", 0.8333, 0.1667, 0.1829], ["Ga", 0.0, 0.5, 0.2253], ["Ga", 0.1667, 0.8333, 0.2253], ["Ga", 0.0, 0.0, 0.2253], ["Ga", 0.1667, 0.3333, 0.2253], ["Ga", 0.3333, 0.6667, 0.2253], ["Ga", 0.3333, 0.1667, 0.2253], ["Ga", 0.5, 0.5, 0.2253], ["Ga", 0.6667, 0.8333, 0.2253], ["Ga", 0.5, 0.0, 0.2253], ["Ga", 0.6667, 0.3333, 0.2253], ["Ga", 0.8333, 0.6667, 0.2253], ["Ga", 0.8333, 0.1667, 0.2253], ["N", 0.1667, 0.6667, 0.2392], ["N", 0.3333, 1.0, 0.2392], ["N", 0.1667, 0.1667, 0.2392], ["N", 0.3333, 0.5, 0.2392], ["N", 0.5, 0.8333, 0.2392], ["N", 0.5, 0.3333, 0.2392], ["N", 0.6667, 0.6667, 0.2392], ["N", 0.8333, 1.0, 0.2392], ["N", 0.6667, 0.1667, 0.2392], ["N", 0.8333, 0.5, 0.2392], ["N", 0.0, 0.8333, 0.2392], ["N", 1.0, 0.3333, 0.2392], ["H", 0.3333, 1.0, 0.2613], ["H", 0.1667, 0.1667, 0.2613], ["H", 0.3333, 0.5, 0.2613], ["H", 0.5, 0.8333, 0.2613], ["H", 0.6667, 0.6667, 0.2613], ["H", 0.6667, 0.1667, 0.2613], ["H", 0.8333, 0.5, 0.2613], ["H", 0.0, 0.8333, 0.2613], ["H", 1.0, 0.3333, 0.2613], ["O", 0.0095, 0.5109, 0.6461], ["O", 0.2397, 0.6243, 0.7485], ["O", 0.5185, 0.5797, 0.8594], ["O", 0.2256, 0.8416, 0.7292], ["O", 0.1521, 0.3321, 0.9595], ["O", 0.9386, 0.6204, 0.7671], ["Al", 0.9809, 0.98, 0.7089], ["O", 0.4423, 0.863, 0.7645], ["O", 0.6251, 0.3797, 0.856], ["O", 0.9422, 0.0977, 0.944], ["Al", 0.5353, 0.4575, 0.841], ["O", 0.4136, 0.9447, 0.8699], ["Si", 0.9218, 0.4673, 0.7767], ["O", 0.0595, 0.9088, 0.7718], ["O", 0.9764, 0.4249, 0.7472], ["Si", 0.5045, 0.9765, 0.6808], ["Al", 0.4316, 0.6969, 0.6714], ["O", 0.5385, 0.491, 0.6469], ["Al", 0.3116, 0.418, 0.9351], ["Si", 0.5222, 0.7117, 0.8754], ["Si", 0.59, 0.6307, 0.7873], ["O", 0.1202, 0.1197, 0.732], ["O", 0.8548, 0.4737, 0.8415], ["O", 0.6957, 0.3408, 0.6526], ["O", 0.0289, 0.4845, 0.8033], ["O", 0.4003, 0.0331, 0.6878], ["O", 0.3756, 0.5373, 0.6855], ["O", 0.909, 0.0806, 0.6977], ["O", 0.8214, 0.857, 0.8251], ["Si", 0.278, 0.784, 0.7555], ["O", 0.1176, 0.0265, 0.9181], ["O", 0.6426, 0.8222, 0.9583], ["O", 0.1322, 0.9898, 0.6877], ["O", 0.0962, 0.5737, 0.9609], ["O", 0.2833, 0.5529, 0.9273], ["O", 0.9652, 0.736, 0.8165], ["Si", 0.6289, 0.4761, 0.9404], ["O", 0.2068, 0.2534, 0.6823], ["Al", 0.6131, 0.0285, 0.8619], ["Si", 0.9749, 0.9755, 0.9349], ["O", 0.8458, 0.5355, 0.6946], ["O", 0.6427, 0.1475, 0.8342], ["O", 0.5138, 0.9088, 0.9181], ["Al", 0.3177, 0.7743, 0.8517], ["O", 0.2385, 0.2276, 0.7805], ["Si", 0.4027, 0.3172, 0.7847], ["O", 0.1286, 0.5565, 0.6972], ["O", 0.0002, 0.3738, 0.8581], ["O", 0.6168, 0.3024, 0.7074], ["Si", 0.8239, 0.7137, 0.8315], ["Si", 0.1372, 0.6198, 0.6656], ["O", 0.8462, 0.4291, 0.8946], ["Al", 0.372, 0.9282, 0.9061], ["Si", 0.822, 0.1452, 0.6829], ["Si", 0.0183, 0.5061, 0.8382], ["O", 0.5139, 0.9589, 0.6457], ["O", 0.6587, 0.4849, 0.9067], ["Al", 0.0897, 0.0765, 0.7708], ["O", 0.6561, 0.373, 0.9598], ["Al", 0.7081, 0.3165, 0.8249], ["O", 0.3651, 0.6802, 0.8747], ["O", 0.1753, 0.3799, 0.7288], ["Si", 0.5029, 0.8426, 0.7954], ["Si", 0.5574, 0.3518, 0.7343], ["O", 0.4038, 0.3404, 0.7169], ["Si", 0.2807, 0.1383, 0.9273], ["Si", 0.6988, 0.752, 0.9314], ["Si", 0.8926, 0.3116, 0.8859], ["Si", 0.7929, 0.9136, 0.7938], ["Si", 0.177, 0.1147, 0.6636], ["O", 0.9652, 0.9009, 0.9662], ["O", 0.5978, 0.7504, 0.6491], ["O", 0.6703, 0.5902, 0.8146], ["O", 0.9276, 0.0472, 0.7814], ["O", 0.1602, 0.7776, 0.6644], ["O", 0.889, 0.8086, 0.7166], ["O", 0.4726, 0.4817, 0.7745], ["O", 0.4778, 0.469, 0.9556], ["O", 0.8175, 0.7091, 0.6449], ["O", 0.1928, 0.7817, 0.7847], ["Al", 0.7923, 0.6309, 0.7162], ["O", 0.7319, 0.6443, 0.9517], ["O", 0.8412, 0.1465, 0.6482], ["O", 0.4808, 0.2588, 0.7624], ["O", 0.4407, 0.3199, 0.818], ["O", 0.5853, 0.0173, 0.9694], ["O", 0.6236, 0.8709, 0.8648], ["O", 0.2289, 0.7736, 0.9208], ["O", 0.3142, 0.2891, 0.915], ["O", 0.7658, 0.3622, 0.7883], ["O", 0.4352, 0.8192, 0.6937], ["O", 0.6702, 0.9519, 0.7967], ["Si", 0.0399, 0.767, 0.7845], ["O", 0.6607, 0.0566, 0.693], ["Si", 0.2291, 0.6524, 0.9392], ["O", 0.4915, 0.689, 0.7989], ["Si", 0.6664, 0.6508, 0.658], ["O", 0.3188, 0.1642, 0.6459], ["O", 0.2811, 0.1449, 0.9626], ["O", 0.3781, 0.0801, 0.9171], ["O", 0.9985, 0.3223, 0.9126], ["O", 0.5722, 0.6907, 0.9095], ["Si", 0.7598, 0.3733, 0.6858], ["Al", 0.2309, 0.9011, 0.6946], ["Al", 0.4654, 0.4538, 0.6853], ["O", 0.8819, 0.275, 0.9655], ["O", 0.842, 0.8629, 0.9165], ["O", 0.8567, 0.3028, 0.6919], ["O", 0.8081, 0.6522, 0.8645], ["O", 0.2855, 0.6462, 0.6471], ["O", 0.7608, 0.1572, 0.884], ["Si", 0.1251, 0.4959, 0.7299], ["O", 0.4131, 0.8496, 0.8209], ["O", 0.6696, 0.5109, 0.7408], ["Si", 0.7603, 0.4891, 0.8762], ["O", 0.7252, 0.7666, 0.7733], ["Si", 0.2218, 0.2745, 0.7175], ["Si", 0.5292, 0.8799, 0.9503], ["Si", 0.9899, 0.2614, 0.9441], ["O", 0.0385, 0.0576, 0.6445], ["O", 0.3726, 0.7515, 0.9638], ["O", 0.6429, 0.6053, 0.6917], ["O", 0.1377, 0.6563, 0.8485]]}, "structure_after_r2scan": {"lattice_angstrom": [[9.567, 5.524, 0.0], [-9.567, 5.524, 0.0], [0.0, 0.0, 46.104]], "sites_fractional": [["Ga", 0.9942, 0.4938, 0.6071], ["Ga", 0.1651, 0.8252, 0.6122], ["Ga", 0.0006, 0.0055, 0.608], ["Ga", 0.1557, 0.3147, 0.605], ["Ga", 0.3242, 0.6598, 0.6078], ["Ga", 0.3326, 0.1612, 0.6064], ["Ga", 0.4949, 0.4875, 0.6073], ["Ga", 0.6556, 0.8233, 0.6099], ["Ga", 0.4994, 0.9954, 0.6093], ["Ga", 0.6682, 0.3299, 0.6132], ["Ga", 0.8301, 0.6658, 0.6081], ["Ga", 0.8247, 0.1559, 0.6102], ["N", 0.1616, 0.664, 0.5941], ["N", 0.3284, 0.99, 0.5958], ["N", 0.1687, 0.1616, 0.5907], ["N", 0.3255, 0.4895, 0.5961], ["N", 0.4937, 0.8239, 0.5944], ["N", 0.5025, 0.3264, 0.5947], ["N", 0.6587, 0.6598, 0.594], ["N", 0.8258, 0.9884, 0.5952], ["N", 0.6635, 0.1644, 0.5953], ["N", 0.8287, 0.4977, 0.5952], ["N", 0.0033, 0.8348, 0.5973], ["N", 0.9931, 0.3232, 0.595], ["Ga", 0.1662, 0.6676, 0.5522], ["Ga", 0.3323, 0.9975, 0.553], ["Ga", 0.1673, 0.166, 0.5501], ["Ga", 0.333, 0.4991, 0.5525], ["Ga", 0.5001, 0.8327, 0.5525], ["Ga", 0.5017, 0.3324, 0.5526], ["Ga", 0.6658, 0.6668, 0.5523], ["Ga", 0.8317, 0.9982, 0.5528], ["Ga", 0.6661, 0.1672, 0.5533], ["Ga", 0.8311, 0.4989, 0.5529], ["Ga", 0.0017, 0.8341, 0.5534], ["Ga", 0.9981, 0.3314, 0.5522], ["N", 0.0, 0.5, 0.5384], ["N", 0.1667, 0.8333, 0.5384], ["N", 0.0, 0.0, 0.5384], ["N", 0.1667, 0.3333, 0.5384], ["N", 0.3333, 0.6667, 0.5384], ["N", 0.3333, 0.1667, 0.5384], ["N", 0.5, 0.5, 0.5384], ["N", 0.6667, 0.8333, 0.5384], ["N", 0.5, 0.0, 0.5384], ["N", 0.6667, 0.3333, 0.5384], ["N", 0.8333, 0.6667, 0.5384], ["N", 0.8333, 0.1667, 0.5384], ["Ga", 0.0, 0.5, 0.4959], ["Ga", 0.1667, 0.8333, 0.4959], ["Ga", 0.0, 0.0, 0.4959], ["Ga", 0.1667, 0.3333, 0.4959], ["Ga", 0.3333, 0.6667, 0.4959], ["Ga", 0.3333, 0.1667, 0.4959], ["Ga", 0.5, 0.5, 0.4959], ["Ga", 0.6667, 0.8333, 0.4959], ["Ga", 0.5, 0.0, 0.4959], ["Ga", 0.6667, 0.3333, 0.4959], ["Ga", 0.8333, 0.6667, 0.4959], ["Ga", 0.8333, 0.1667, 0.4959], ["N", 0.1667, 0.6667, 0.482], ["N", 0.3333, 1.0, 0.482], ["N", 0.1667, 0.1667, 0.482], ["N", 0.3333, 0.5, 0.482], ["N", 0.5, 0.8333, 0.482], ["N", 0.5, 0.3333, 0.482], ["N", 0.6667, 0.6667, 0.482], ["N", 0.8333, 1.0, 0.482], ["N", 0.6667, 0.1667, 0.482], ["N", 0.8333, 0.5, 0.482], ["N", 0.0, 0.8333, 0.482], ["N", 1.0, 0.3333, 0.482], ["Ga", 0.1667, 0.6667, 0.4396], ["Ga", 0.3333, 1.0, 0.4396], ["Ga", 0.1667, 0.1667, 0.4396], ["Ga", 0.3333, 0.5, 0.4396], ["Ga", 0.5, 0.8333, 0.4396], ["Ga", 0.5, 0.3333, 0.4396], ["Ga", 0.6667, 0.6667, 0.4396], ["Ga", 0.8333, 1.0, 0.4396], ["Ga", 0.6667, 0.1667, 0.4396], ["Ga", 0.8333, 0.5, 0.4396], ["Ga", 0.0, 0.8333, 0.4396], ["Ga", 1.0, 0.3333, 0.4396], ["N", 0.0, 0.5, 0.4257], ["N", 0.1667, 0.8333, 0.4257], ["N", 0.0, 0.0, 0.4257], ["N", 0.1667, 0.3333, 0.4257], ["N", 0.3333, 0.6667, 0.4257], ["N", 0.3333, 0.1667, 0.4257], ["N", 0.5, 0.5, 0.4257], ["N", 0.6667, 0.8333, 0.4257], ["N", 0.5, 0.0, 0.4257], ["N", 0.6667, 0.3333, 0.4257], ["N", 0.8333, 0.6667, 0.4257], ["N", 0.8333, 0.1667, 0.4257], ["Ga", 0.0, 0.5, 0.3832], ["Ga", 0.1667, 0.8333, 0.3832], ["Ga", 0.0, 0.0, 0.3832], ["Ga", 0.1667, 0.3333, 0.3832], ["Ga", 0.3333, 0.6667, 0.3832], ["Ga", 0.3333, 0.1667, 0.3832], ["Ga", 0.5, 0.5, 0.3832], ["Ga", 0.6667, 0.8333, 0.3832], ["Ga", 0.5, 0.0, 0.3832], ["Ga", 0.6667, 0.3333, 0.3832], ["Ga", 0.8333, 0.6667, 0.3832], ["Ga", 0.8333, 0.1667, 0.3832], ["N", 0.1667, 0.6667, 0.3694], ["N", 0.3333, 1.0, 0.3694], ["N", 0.1667, 0.1667, 0.3694], ["N", 0.3333, 0.5, 0.3694], ["N", 0.5, 0.8333, 0.3694], ["N", 0.5, 0.3333, 0.3694], ["N", 0.6667, 0.6667, 0.3694], ["N", 0.8333, 1.0, 0.3694], ["N", 0.6667, 0.1667, 0.3694], ["N", 0.8333, 0.5, 0.3694], ["N", 0.0, 0.8333, 0.3694], ["N", 1.0, 0.3333, 0.3694], ["H", 0.3333, 1.0, 0.3472], ["H", 0.1667, 0.1667, 0.3472], ["H", 0.3333, 0.5, 0.3472], ["H", 0.5, 0.8333, 0.3472], ["H", 0.6667, 0.6667, 0.3472], ["H", 0.6667, 0.1667, 0.3472], ["H", 0.8333, 0.5, 0.3472], ["H", 0.0, 0.8333, 0.3472], ["H", 1.0, 0.3333, 0.3472], ["Ga", 0.008, 0.5028, 0.9956], ["Ga", 0.1695, 0.8354, 0.0066], ["Ga", 0.0014, 1.0, 0.9997], ["Ga", 0.1629, 0.3339, 0.0001], ["Ga", 0.3385, 0.6782, 0.0019], ["Ga", 0.3303, 0.1689, 0.9989], ["Ga", 0.4975, 0.4981, 0.9966], ["Ga", 0.6694, 0.8401, 0.0], ["Ga", 0.5104, 0.0104, 0.0042], ["Ga", 0.6685, 0.3427, 0.9972], ["Ga", 0.8375, 0.6789, 0.9979], ["Ga", 0.8342, 0.1808, 0.0001], ["N", 0.1705, 0.6704, 0.0153], ["N", 0.3372, 0.0047, 0.0139], ["N", 0.1632, 0.168, 0.0142], ["N", 0.3355, 0.5049, 0.0115], ["N", 0.5063, 0.8375, 0.0163], ["N", 0.4977, 0.3358, 0.013], ["N", 0.6668, 0.6689, 0.0115], ["N", 0.8348, 0.0082, 0.0124], ["N", 0.6725, 0.1843, 0.0154], ["N", 0.8416, 0.511, 0.0101], ["N", 0.0024, 0.8341, 0.0157], ["N", 0.0069, 0.3437, 0.0154], ["Ga", 0.1661, 0.6649, 0.0571], ["Ga", 0.3347, 0.0021, 0.057], ["Ga", 0.1659, 0.167, 0.0561], ["Ga", 0.3338, 0.4999, 0.0553], ["Ga", 0.501, 0.8332, 0.0575], ["Ga", 0.5002, 0.3337, 0.0553], ["Ga", 0.6662, 0.6663, 0.0553], ["Ga", 0.8334, 0.0018, 0.0555], ["Ga", 0.6691, 0.1708, 0.0568], ["Ga", 0.8354, 0.5015, 0.0543], ["Ga", 0.9988, 0.8329, 0.0576], ["Ga", 0.0014, 0.3354, 0.0564], ["N", 0.0, 0.5, 0.0702], ["N", 0.1667, 0.8333, 0.0702], ["N", 0.0, 0.0, 0.0702], ["N", 0.1667, 0.3333, 0.0702], ["N", 0.3333, 0.6667, 0.0702], ["N", 0.3333, 0.1667, 0.0702], ["N", 0.5, 0.5, 0.0702], ["N", 0.6667, 0.8333, 0.0702], ["N", 0.5, 0.0, 0.0702], ["N", 0.6667, 0.3333, 0.0702], ["N", 0.8333, 0.6667, 0.0702], ["N", 0.8333, 0.1667, 0.0702], ["Ga", 0.0, 0.5, 0.1127], ["Ga", 0.1667, 0.8333, 0.1127], ["Ga", 0.0, 0.0, 0.1127], ["Ga", 0.1667, 0.3333, 0.1127], ["Ga", 0.3333, 0.6667, 0.1127], ["Ga", 0.3333, 0.1667, 0.1127], ["Ga", 0.5, 0.5, 0.1127], ["Ga", 0.6667, 0.8333, 0.1127], ["Ga", 0.5, 0.0, 0.1127], ["Ga", 0.6667, 0.3333, 0.1127], ["Ga", 0.8333, 0.6667, 0.1127], ["Ga", 0.8333, 0.1667, 0.1127], ["N", 0.1667, 0.6667, 0.1266], ["N", 0.3333, 1.0, 0.1266], ["N", 0.1667, 0.1667, 0.1266], ["N", 0.3333, 0.5, 0.1266], ["N", 0.5, 0.8333, 0.1266], ["N", 0.5, 0.3333, 0.1266], ["N", 0.6667, 0.6667, 0.1266], ["N", 0.8333, 1.0, 0.1266], ["N", 0.6667, 0.1667, 0.1266], ["N", 0.8333, 0.5, 0.1266], ["N", 0.0, 0.8333, 0.1266], ["N", 1.0, 0.3333, 0.1266], ["Ga", 0.1667, 0.6667, 0.169], ["Ga", 0.3333, 1.0, 0.169], ["Ga", 0.1667, 0.1667, 0.169], ["Ga", 0.3333, 0.5, 0.169], ["Ga", 0.5, 0.8333, 0.169], ["Ga", 0.5, 0.3333, 0.169], ["Ga", 0.6667, 0.6667, 0.169], ["Ga", 0.8333, 1.0, 0.169], ["Ga", 0.6667, 0.1667, 0.169], ["Ga", 0.8333, 0.5, 0.169], ["Ga", 0.0, 0.8333, 0.169], ["Ga", 1.0, 0.3333, 0.169], ["N", 0.0, 0.5, 0.1829], ["N", 0.1667, 0.8333, 0.1829], ["N", 0.0, 0.0, 0.1829], ["N", 0.1667, 0.3333, 0.1829], ["N", 0.3333, 0.6667, 0.1829], ["N", 0.3333, 0.1667, 0.1829], ["N", 0.5, 0.5, 0.1829], ["N", 0.6667, 0.8333, 0.1829], ["N", 0.5, 0.0, 0.1829], ["N", 0.6667, 0.3333, 0.1829], ["N", 0.8333, 0.6667, 0.1829], ["N", 0.8333, 0.1667, 0.1829], ["Ga", 0.0, 0.5, 0.2253], ["Ga", 0.1667, 0.8333, 0.2253], ["Ga", 0.0, 0.0, 0.2253], ["Ga", 0.1667, 0.3333, 0.2253], ["Ga", 0.3333, 0.6667, 0.2253], ["Ga", 0.3333, 0.1667, 0.2253], ["Ga", 0.5, 0.5, 0.2253], ["Ga", 0.6667, 0.8333, 0.2253], ["Ga", 0.5, 0.0, 0.2253], ["Ga", 0.6667, 0.3333, 0.2253], ["Ga", 0.8333, 0.6667, 0.2253], ["Ga", 0.8333, 0.1667, 0.2253], ["N", 0.1667, 0.6667, 0.2392], ["N", 0.3333, 1.0, 0.2392], ["N", 0.1667, 0.1667, 0.2392], ["N", 0.3333, 0.5, 0.2392], ["N", 0.5, 0.8333, 0.2392], ["N", 0.5, 0.3333, 0.2392], ["N", 0.6667, 0.6667, 0.2392], ["N", 0.8333, 1.0, 0.2392], ["N", 0.6667, 0.1667, 0.2392], ["N", 0.8333, 0.5, 0.2392], ["N", 0.0, 0.8333, 0.2392], ["N", 1.0, 0.3333, 0.2392], ["H", 0.3333, 1.0, 0.2613], ["H", 0.1667, 0.1667, 0.2613], ["H", 0.3333, 0.5, 0.2613], ["H", 0.5, 0.8333, 0.2613], ["H", 0.6667, 0.6667, 0.2613], ["H", 0.6667, 0.1667, 0.2613], ["H", 0.8333, 0.5, 0.2613], ["H", 0.0, 0.8333, 0.2613], ["H", 1.0, 0.3333, 0.2613], ["O", 0.006, 0.5005, 0.6455], ["O", 0.2299, 0.6232, 0.7473], ["O", 0.5082, 0.5778, 0.8583], ["O", 0.2026, 0.8324, 0.7264], ["O", 0.1454, 0.3317, 0.9592], ["O", 0.9317, 0.6191, 0.7651], ["Al", 0.9649, 0.9707, 0.7062], ["O", 0.429, 0.8652, 0.7618], ["O", 0.6125, 0.3765, 0.8526], ["O", 0.9353, 0.0978, 0.9449], ["Al", 0.5208, 0.456, 0.8388], ["O", 0.4082, 0.9444, 0.8683], ["Si", 0.9143, 0.4662, 0.7754], ["O", 0.05, 0.9085, 0.7715], ["O", 0.9674, 0.4209, 0.7461], ["Si", 0.4814, 0.9725, 0.6811], ["Al", 0.4271, 0.6989, 0.6729], ["O", 0.5227, 0.4874, 0.6475], ["Al", 0.3039, 0.4153, 0.9345], ["Si", 0.5117, 0.7101, 0.8738], ["Si", 0.581, 0.6316, 0.7849], ["O", 0.1024, 0.1059, 0.7292], ["O", 0.8457, 0.47, 0.8407], ["O", 0.684, 0.336, 0.6522], ["O", 0.0199, 0.4835, 0.8024], ["O", 0.3769, 0.0303, 0.6874], ["O", 0.3784, 0.5467, 0.6893], ["O", 0.8839, 0.0612, 0.6953], ["O", 0.8094, 0.8544, 0.8233], ["Si", 0.2639, 0.7825, 0.7531], ["O", 0.105, 0.0206, 0.9183], ["O", 0.6331, 0.8199, 0.9576], ["O", 0.1084, 0.9865, 0.6813], ["O", 0.0906, 0.5768, 0.9606], ["O", 0.2776, 0.5519, 0.9274], ["O", 0.9507, 0.7291, 0.8148], ["Si", 0.6216, 0.4741, 0.9386], ["O", 0.22, 0.2644, 0.6844], ["Al", 0.6078, 0.0276, 0.8604], ["Si", 0.9625, 0.9726, 0.9348], ["O", 0.8418, 0.5267, 0.6938], ["O", 0.6393, 0.1456, 0.8327], ["O", 0.5066, 0.9084, 0.9174], ["Al", 0.3102, 0.7741, 0.8499], ["O", 0.2332, 0.2348, 0.7716], ["Si", 0.3936, 0.3203, 0.7823], ["O", 0.1209, 0.5534, 0.6964], ["O", 0.9942, 0.375, 0.8578], ["O", 0.6114, 0.294, 0.7077], ["Si", 0.8108, 0.7106, 0.8296], ["Si", 0.1327, 0.613, 0.6645], ["O", 0.8323, 0.4235, 0.8932], ["Al", 0.365, 0.9257, 0.9044], ["Si", 0.7957, 0.1271, 0.6816], ["Si", 0.0113, 0.5058, 0.8373], ["O", 0.4848, 0.9482, 0.6462], ["O", 0.6443, 0.4756, 0.9047], ["Al", 0.0765, 0.073, 0.7684], ["O", 0.6536, 0.3776, 0.9593], ["Al", 0.7022, 0.3127, 0.8231], ["O", 0.3547, 0.6795, 0.8737], ["O", 0.1655, 0.374, 0.7289], ["Si", 0.4904, 0.8418, 0.7924], ["Si", 0.5563, 0.3468, 0.7349], ["O", 0.4019, 0.3371, 0.7189], ["Si", 0.2689, 0.1313, 0.9271], ["Si", 0.6868, 0.75, 0.9298], ["Si", 0.8831, 0.3089, 0.8849], ["Si", 0.7824, 0.9128, 0.792], ["Si", 0.1762, 0.1334, 0.6626], ["O", 0.9499, 0.8953, 0.9661], ["O", 0.5926, 0.7491, 0.6505], ["O", 0.6566, 0.5879, 0.8127], ["O", 0.918, 0.0479, 0.78], ["O", 0.1512, 0.7731, 0.6596], ["O", 0.8865, 0.7998, 0.7143], ["O", 0.4678, 0.4828, 0.7712], ["O", 0.4693, 0.4638, 0.955], ["O", 0.8063, 0.7016, 0.6457], ["O", 0.1828, 0.7815, 0.7828], ["Al", 0.7896, 0.6218, 0.7159], ["O", 0.7208, 0.6425, 0.9493], ["O", 0.7914, 0.1065, 0.6469], ["O", 0.479, 0.2575, 0.7637], ["O", 0.407, 0.3223, 0.8166], ["O", 0.5795, 0.0178, 0.9687], ["O", 0.6153, 0.8686, 0.8635], ["O", 0.2228, 0.772, 0.9197], ["O", 0.3017, 0.2825, 0.9152], ["O", 0.7583, 0.3621, 0.787], ["O", 0.4119, 0.8155, 0.6939], ["O", 0.6584, 0.9494, 0.7938], ["Si", 0.0294, 0.7647, 0.7832], ["O", 0.6372, 0.0511, 0.6938], ["Si", 0.223, 0.6524, 0.9386], ["O", 0.4793, 0.6876, 0.795], ["Si", 0.6552, 0.643, 0.6592], ["O", 0.314, 0.1684, 0.645], ["O", 0.268, 0.134, 0.9627], ["O", 0.3665, 0.0738, 0.9167], ["O", 0.989, 0.3218, 0.9123], ["O", 0.5598, 0.6875, 0.9084], ["Si", 0.7509, 0.3648, 0.6852], ["Al", 0.2068, 0.8962, 0.6921], ["Al", 0.4501, 0.4463, 0.6866], ["O", 0.8784, 0.2786, 0.9658], ["O", 0.8299, 0.8658, 0.9158], ["O", 0.846, 0.2901, 0.689], ["O", 0.7952, 0.6476, 0.8626], ["O", 0.2823, 0.6391, 0.6475], ["O", 0.754, 0.1532, 0.8834], ["Si", 0.1173, 0.4917, 0.7293], ["O", 0.4029, 0.8454, 0.8188], ["O", 0.6719, 0.5043, 0.7412], ["Si", 0.7491, 0.4832, 0.8734], ["O", 0.7188, 0.7666, 0.7713], ["Si", 0.2196, 0.2696, 0.7211], ["Si", 0.5217, 0.8803, 0.9495], ["Si", 0.9827, 0.2619, 0.9436], ["O", 0.0549, 0.1225, 0.6408], ["O", 0.3657, 0.7528, 0.9634], ["O", 0.6354, 0.5914, 0.6923], ["O", 0.1292, 0.6573, 0.8472]]}, "definitions": "The barrier for holes is the channel's valence edge less the insulator's, and that for electrons is the insulator's conduction edge less the channel's. By our own rule, the glass's valence edge passes over one filled level for every 20 anions, which in oxides usually puts it 0.2 to 0.7 eV under the highest, and with nitrogen can put it further. Its conduction edge passes over up to as many empty levels that are spread over fewer than ten atoms.", "notes_on_the_results": {"known_limit": "Against 12 measured cases on GaN and SiC, ten of this method's conduction edges were within about 0.8 eV, as often high as low. MgO's was about 3 eV too low, and that of an oxide of Al and Ti 1.5 eV too high. So a change in the barrier for electrons between insulators was no better than predicting none. "}, "run_times": ["r²SCAN and HSE06 on the channel's crystal (4 atoms): 11 s on 16 vCPUs (Intel Xeon).", "melt, quench and vibrations of the glass with PET-MAD, 6 runs (114 atoms): 998 to 3,211 s each on 4 vCPUs (AMD EPYC, Intel Xeon).", "r²SCAN relaxation of the glass in the DFT code, 6 runs (114 atoms): 89 to 119 s each on 16 vCPUs (AMD EPYC).", "levels of the glass in the DFT code, once with HSE06 and twice with dielectric-dependent PBE0, 6 runs (114 atoms): 182 to 553 s each on 16 vCPUs (AMD EPYC).", "melt and quench of the insulator on the channel with PET-MAD, 10 runs (291 atoms): 747 to 2,075 s each on 16 vCPUs (AMD EPYC, Intel Xeon).", "r²SCAN relaxation of the stack in the DFT code, 10 runs (381 atoms): 231 to 730 s each on 16 vCPUs (AMD EPYC)."]}